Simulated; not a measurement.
{"formula": "Sb5Se", "space_group": "Imm2", "property": "electric field gradients and quadrupole couplings", "method": {"name": "r²SCAN+rVV10", "program": "dft", "known_error": "In our tests on 74 crystals, 83 quadrupole couplings of various elements lay typically 10% from the measured ones, and within 25% four times in five, though small ones can be far off."}, "notes": ["The gradients are for atoms at rest. Vzz is the tensor's principal value of largest size. A coupling is the size of eQVzz/h, for the isotope's tabulated quadrupole moment Q (Stone, IAEA, INDC(NDS)-0833, 2021). A site's number counts its element's sites in the structure's order.", "Spin–orbit coupling is left out, which can move the gradients at and beside Sb. In our tests it moved some heavy elements' by next to nothing, and Bi's in Bi₂Se₃ by over half."], "caution": "Some of these results are doubtful; see the notes after them.", "structure": {"cell": {"a": 4.281, "b": 13.289, "c": 6.116}, "sites": [["Sb", "2a", 0, 0, 0], ["Sb", "4d", 0, 0.3287, 0.018], ["Sb", "4d", 0, 0.3294, 0.5431], ["Se", "2a", 0, 0, 0.5748]], "relaxed_in": "r²SCAN+rVV10", "starting_structure": "a calculated one from the Alexandria database"}, "values": {"sites": {"Sb1": {"Vzz_1e21_V_per_m2": 20.3, "asymmetry": 0.14, "Vzz_axis": "along c (towards a neighbouring Se)", "isotope": "121Sb", "quadrupole_coupling_size_MHz": 267, "highest_NQR_line_MHz": 79.8}, "Sb2": {"Vzz_1e21_V_per_m2": -5.11, "asymmetry": 0.3, "Vzz_axis": "towards a neighbouring Sb", "isotope": "121Sb", "quadrupole_coupling_size_MHz": 67.1, "highest_NQR_line_MHz": 19.8}, "Sb3": {"Vzz_1e21_V_per_m2": 3.57, "asymmetry": 0.38, "Vzz_axis": "at 24° to its shortest bond (to Sb)", "isotope": "121Sb", "quadrupole_coupling_size_MHz": 46.9, "highest_NQR_line_MHz": 13.7}, "Se": {"Vzz_1e21_V_per_m2": 14.2, "asymmetry": 0.25}}}, "ground_state": {"method": "r²SCAN+rVV10", "program": "dft", "energy_above_hull_meV_per_atom": 96, "magnetic_order": "none"}, "notes_on_the_results": {"notes": ["At Sb2, a coarser mesh of k-points changes the gradient by 10%.", "By Löwdin's projections, Sb1's p orbital along the axis of Vzz holds 0.83 electrons, and the two across it 1.09 each on average; Sb2's p orbital along the axis of Vzz holds 1.04 electrons, and the two across it 1.01 each on average; Sb3's p orbital along the axis of Vzz holds 1.05 electrons, and the two across it 1.09 each on average. These counts move charge from anions to cations, so they compare only between sites with like neighbours, and to about 0.03 electron. In our tests such counts followed large changes of a gradient, but not always those of about 10%.", "At Se, a coarser mesh of k-points may change the gradient by up to a quarter, or by 0.04 × 10²¹ V/m² where it is small.", "The remaining notes are on the crystal's structure and ground state.", "The crystal's relaxation began in space group Cm with 6 atoms in the primitive cell, and ended within 0.03 Å of the higher symmetry of space group Imm2."]}, "run_times": {"this_property": ["r²SCAN+rVV10 single point with electric field gradients, 2 runs (6 atoms): 28 s (1,125 k-points) and 43 s (2,560 k-points) on 16 vCPUs (AMD EPYC).", "r²SCAN+rVV10 single point (6 atoms, 512 k-points): 21 s on 16 vCPUs (AMD EPYC).", "Together these used 25 vCPU-minutes."]}}